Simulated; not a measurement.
{"series": "Films of CoPtO2 (space group R-3m) with diffuse faces", "what_changes": "the face and the current's direction", "about": "These values are gathered from the members' own records, and the series may have further members that aren't given here. A pair of members is compared in the methods that have both. The methods disagree on it if two put it in opposite orders, each by more than any stated margin, and it's otherwise too close to tell if one is within that margin. Signs are counted likewise. A percentage is null where the mean size is within the margin. Agreement between methods doesn't show that they're right.", "quantities": [{"quantity": "the resistivity at 10 nm and 295 K, in µΩ cm", "methods_and_checks": ["Plane-wave PAW DFT, on perfect crystals, each at its functional's own 0 K lattice. Each film or square line is a flawless single crystal at 295 K, with the bulk's bands, and with walls that are assumed to scatter every electron diffusely. Grain boundaries, liners, surface states and confinement are left out, so the narrowest widths only show that model's limit. It's solved in the relaxation-time approximation, in which each state takes the transport time of the nearest patch of the Fermi surface in the bulk's full Boltzmann solution for scattering by phonons. A mean is over 192 evenly spread orientations, as for long grains in series. This model passed its lab check on elemental metals' films. With diffuse faces the main method differed from 16 measured rises in resistivity of thin single-crystal films, of 6 elemental metals and nearly all from one laboratory, by 39% on average (12 too low), where our limit for passing is 50%, and gave about half of the one magnet's. It differed from 12 less certain values by a factor of 1.5 on average. An earlier study of this model missed a stricter limit on more films. Lines are unchecked. No compound has a firm check. The indices count a conventional cell whose a, b and c are 2.82, 2.82 and 17.79 Å. In PBEsol a scattering mesh of half the divisions moves a resistivity by over 10%."], "members": [{"member": "(0001), with the current along [11-20]", "r²SCAN": 2.56, "PBEsol": 2.72, "RPBE": 3.38, "r²SCAN with spin–orbit coupling": 2.4}, {"member": "(0001), with the current at right angles to [11-20]", "r²SCAN": 2.56, "PBEsol": 2.72, "RPBE": 3.38, "r²SCAN with spin–orbit coupling": 2.4}, {"member": "(10-10), with the current along [-12-10]", "r²SCAN": 6.07, "PBEsol": 6.54, "RPBE": 7.24, "r²SCAN with spin–orbit coupling": 5.53}, {"member": "(10-10), with the current at right angles to [-12-10]", "r²SCAN": 22600.0, "PBEsol": 8640.0, "RPBE": 3080.0, "r²SCAN with spin–orbit coupling": 22900.0}, {"member": "(11-20), with the current along [1-100]", "r²SCAN": 14.9, "PBEsol": 14.1, "RPBE": 16.0, "r²SCAN with spin–orbit coupling": 15.1}, {"member": "(11-20), with the current at right angles to [1-100]", "r²SCAN": 41900.0, "PBEsol": 10400.0, "RPBE": 3520.0, "r²SCAN with spin–orbit coupling": 44200.0}, {"member": "(10-11), with the current along [-12-10]", "r²SCAN": 6.04, "PBEsol": 6.51, "RPBE": 7.21, "r²SCAN with spin–orbit coupling": 5.5}, {"member": "(10-11), with the current at right angles to [-12-10]", "r²SCAN": 22100.0, "PBEsol": 8430.0, "RPBE": 3000.0, "r²SCAN with spin–orbit coupling": 22400.0}], "agreement": {"margin": 100.0, "all methods": {"on_each_member's_sign": {"agree": 3, "disagree": 0, "too_close_to_tell": 5}, "on_each_pair's_order": {"agree": 17, "disagree": 0, "too_close_to_tell": 11}}, "PBEsol against r²SCAN": {"on_each_member's_sign": {"agree": 3, "disagree": 0, "too_close_to_tell": 5}, "on_each_pair's_order": {"agree": 18, "disagree": 0, "too_close_to_tell": 10}, "mean_difference": -7390.0, "mean_absolute_difference_as_percent_of_the_mean_size": 68.3, "mean_absolute_difference_in_changes_between_members_as_percent_of_their_mean_size": 70.1}, "RPBE against r²SCAN": {"on_each_member's_sign": {"agree": 3, "disagree": 0, "too_close_to_tell": 5}, "on_each_pair's_order": {"agree": 17, "disagree": 0, "too_close_to_tell": 11}, "mean_difference": -9620.0, "mean_absolute_difference_as_percent_of_the_mean_size": 88.9, "mean_absolute_difference_in_changes_between_members_as_percent_of_their_mean_size": 89.6}, "r²SCAN with spin–orbit coupling against r²SCAN": {"on_each_member's_sign": {"agree": 3, "disagree": 0, "too_close_to_tell": 5}, "on_each_pair's_order": {"agree": 18, "disagree": 0, "too_close_to_tell": 10}, "mean_difference": 362.0, "mean_absolute_difference_as_percent_of_the_mean_size": 3.3, "mean_absolute_difference_in_changes_between_members_as_percent_of_their_mean_size": 3.9}}}]}